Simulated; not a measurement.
{"formula": "Rb2WCl6", "space_group": "C2/m", "property": "phonon spectrum", "method": {"name": "harmonic phonons by finite displacements in r²SCAN+U+rVV10", "program": "The DFT code for the forces and phonopy 4.13 for the interpolation, with our own scripts for the force constants and sums", "known_error": "In our tests of r²SCAN on magnetic insulators, mostly with a U, the highest optical frequency at Γ, without any longitudinal shift, was typically 1% from the measured one and at worst 35% (17 crystals), and the entropy, which lacks the spins' part, up to 22% too low (4)."}, "notes": ["The force constants are from frozen waves at 6 distinct wavevectors, on a superlattice that is at least 13 Å across.", "The LO–TO splitting is from Born charges and ε∞ found by perturbation theory with PBEsol+U, on the crystal as relaxed in PBEsol+U, with a U of 6.2 eV on W, so the longitudinal modes and the highest frequency are less sure than the rest.", "The sums over the modes are given whether or not the crystal survives to each temperature, and leave out anharmonicity, thermal expansion and the spins' part.", "An instability between the calculated wavevectors could be missed, as could a weak one to a uniform strain.", "The Debye temperature is that of a Debye spectrum with the same mean frequency, and can lie far from the usual one, which rests on the sound waves.", "The dispersion's lines are in the reciprocal axes of the conventional cell, and run from Γ up to the wave that doubles the primitive cell. A point with * is interpolated, which is least sure for the lowest branches, and can make a real mode imaginary. At ζ = 0 the longitudinal modes have their shift for that direction.", "Wavevectors q are in the reciprocal axes of the conventional cell.", "The values leave out spin–orbit coupling.", "The remaining notes are on the crystal's structure and ground state.", "The magnetic orders were compared without spin–orbit coupling, which is strong on W, and can change which is lowest.", "r²SCAN+U+rVV10 can choose the wrong magnetic order, or give one to a crystal that really has none.", "With a U, an order of the d orbitals can distort a crystal far more than it really does."], "caution": "Some of these results are doubtful; see the notes after them.", "structure": {"cell": {"a": 12.179, "b": 6.978, "c": 6.996, "beta": 124.64}, "sites": [["Rb", "4i", 0.2501, 0, 0.7505], ["W", "2a", 0, 0, 0], ["Cl", "4i", 0.2401, 0, 0.2405], ["Cl", "8j", 0.0001, 0.242, 0.2423]], "relaxed_in": "r²SCAN+U+rVV10 (U = 3 eV on W)", "starting_structure": "a measured one from the Crystallography Open Database"}, "values": {"has_imaginary_modes": false, "highest_frequency_cm-1": 347, "optical_frequencies_at_gamma_cm-1": [40, 46, 48, 62, 63, 63, 68, 68, 68, 112, 115, 134, 157, 164, 166, 166, 169, 175, 240, 258, 304, 309, 309, 347], "frequencies_at_zone_boundary_cm-1": {"q = (0, 0, 1/2)": [29, 31, 41, 45, 60, 67, 67, 68, 68, 74, 75, 75, 114, 120, 128, 157, 160, 162, 163, 170, 170, 240, 267, 295, 297, 337, 341], "q = (1/2, 1/2, 0)": [30, 32, 47, 49, 62, 66, 67, 68, 68, 74, 76, 76, 108, 124, 139, 154, 160, 160, 163, 170, 173, 239, 268, 295, 296, 337, 341], "q = (1, 0, 1/2)": [31, 32, 44, 51, 62, 66, 67, 68, 68, 74, 76, 77, 104, 127, 139, 155, 159, 161, 164, 166, 173, 242, 267, 295, 296, 337, 341], "q = (1, 0, 0)": [43, 44, 44, 51, 52, 58, 64, 67, 70, 70, 89, 89, 115, 120, 136, 152, 157, 157, 161, 166, 176, 244, 286, 307, 309, 309, 340], "q = (1/2, 1/2, 1/2)": [45, 46, 49, 52, 53, 59, 63, 68, 70, 71, 88, 89, 117, 120, 137, 150, 158, 159, 163, 165, 170, 194, 295, 304, 309, 312, 339]}, "dispersion_cm-1": {"(ζ, 0, 0)": {"ζ = 0": [0, 0, 0, 40, 46, 48, 62, 63, 63, 68, 68, 84, 112, 116, 134, 158, 164, 166, 169, 172, 175, 240, 258, 309, 309, 323, 347], "ζ = 1/2*": [29, 29, 40, 42, 53, 56, 60, 67, 68, 74, 75, 76, 114, 118, 135, 157, 158, 164, 164, 169, 175, 251, 262, 309, 309, 316, 345], "ζ = 1": [43, 44, 44, 51, 52, 58, 64, 67, 70, 70, 89, 89, 115, 120, 136, 152, 157, 157, 161, 166, 176, 244, 286, 307, 309, 309, 340]}, "(0, ζ, 0)": {"ζ = 0": [0, 0, 0, 40, 46, 48, 62, 63, 63, 68, 68, 80, 114, 115, 134, 157, 166, 166, 169, 175, 175, 240, 258, 304, 309, 335, 347], "ζ = 1/2*": [27, 40, 53, 53, 56, 60, 64, 70, 71, 74, 75, 76, 113, 121, 139, 152, 159, 163, 167, 167, 173, 235, 268, 296, 305, 332, 340], "ζ = 1": [43, 44, 44, 51, 52, 58, 64, 67, 70, 70, 89, 89, 115, 120, 136, 152, 157, 157, 161, 166, 176, 244, 286, 307, 309, 309, 340]}, "(0, 0, ζ)": {"ζ = 0": [0, 0, 0, 40, 46, 48, 62, 63, 63, 68, 68, 82, 112, 116, 134, 164, 166, 166, 169, 169, 175, 240, 258, 305, 309, 331, 347], "ζ = 1/4*": [14, 17, 44, 48, 50, 57, 62, 63, 64, 71, 71, 79, 113, 118, 131, 160, 162, 165, 167, 170, 173, 240, 262, 300, 304, 333, 345], "ζ = 1/2": [29, 31, 41, 45, 60, 67, 67, 68, 68, 74, 75, 75, 114, 120, 128, 157, 160, 162, 163, 170, 170, 240, 267, 295, 297, 337, 341]}}, "density_of_states": {"bin_width_cm-1": 20, "percent_of_modes": [1, 5, 15, 21, 2, 5, 6, 7, 16, 0, 1, 2, 2, 3, 2, 6, 4, 3]}, "mean_frequency_cm-1": 142, "mean_frequency_by_element_cm-1": {"Rb": 63, "W": 132, "Cl": 170}, "debye_temperature_of_the_mean_frequency_K": 272, "widest_gap_cm-1": 18, "branch_groups": [{"branches": 12, "range_cm-1": [0, 89], "kinetic_energy_percent": {"Rb": 49, "Cl": 37, "W": 14}}, {"branches": 3, "range_cm-1": [104, 139], "kinetic_energy_percent": {"Cl": 98}}, {"branches": 6, "range_cm-1": [150, 176], "kinetic_energy_percent": {"Cl": 89, "W": 10}}, {"branches": 6, "range_cm-1": [194, 347], "kinetic_energy_percent": {"Cl": 88, "W": 11}}], "zero_point_energy_meV_per_atom": 26.4, "vibrational_free_energy_meV_per_atom": {"50 K": 25, "100 K": 18, "200 K": -8, "298 K": -45, "600 K": -203, "1000 K": -471}, "vibrational_entropy_J_per_K_mol_atoms": {"50 K": 7.7, "100 K": 17.7, "200 K": 31.7, "298 K": 40.9, "600 K": 57.9, "1000 K": 70.5}, "isochoric_heat_capacity_J_per_K_mol_atoms": {"50 K": 11.0, "100 K": 17.6, "200 K": 22.3, "298 K": 23.6, "600 K": 24.6, "1000 K": 24.8}, "isochoric_specific_heat_at_298_K_J_per_g_K": 0.375, "mean_on_site_force_constant_N_per_m": {"Rb": 22, "W": 312, "Cl": 78}, "rms_displacement_along_one_axis_at_298_K_Å": {"Rb": 0.187, "W": 0.142, "Cl": 0.176}, "rms_displacement_along_one_axis_at_0_K_Å": {"Rb": 0.059, "W": 0.038, "Cl": 0.065}, "rms_displacement_by_axis_at_298_K_Å": {"Rb": {"a": 0.196, "b": 0.179, "c": 0.185}, "W": {"a": 0.153, "b": 0.136, "c": 0.142}, "Cl": {"a": 0.185, "b": 0.17, "c": 0.176}}}, "measured": ["The measured highest Raman-active phonon that isn't an LO mode is 348 cm⁻¹, at room temperature, by Raman scattering, on a powder (Morgan et al., Chemistry of Materials, 2023).", "A measured frequency includes anharmonicity, which a harmonic one leaves out, and a mode that the measurement doesn't see can lie higher."], "ground_state": {"method": "r²SCAN+U+rVV10", "program": "dft", "energy_above_hull_meV_per_atom": 0, "magnetic_order": "antiferromagnetic"}, "notes_on_the_results": {"notes": ["The optical frequencies at Γ are without the shift of the longitudinal modes, which takes none above the highest.", "The zone's boundary is listed only where a wave doubles the cell. The softest mode there has 39% of its kinetic energy on W, 37% on Cl and 24% on Rb, and moves the atoms mostly along b.", "The forces are those of its calculated antiferromagnetic order at 0 K.", "Its d or f orbitals are ordered, and how its modes split depends on which of their states the search found.", "The remaining notes are on the crystal's structure and ground state.", "The crystal's structure is within 0.1 Å of space group Fm-3m.", "The crystal's relaxation began in space group Fm-3m with 9 atoms in the primitive cell, and didn't keep that symmetry.", "The spins lie 7.0 Å or more apart and hardly couple, so they would be paramagnetic at all but the lowest temperatures.", "The gap in r²SCAN+U+rVV10 may be too narrow, but a U on Mo or W can also open a gap in a crystal that is really a metal."]}, "run_times": {"this_property": ["r²SCAN+U+rVV10 single point, 76 runs (spin-polarised): from 23 s (18 atoms, 64 k-points) to 92 s (36 atoms, 32 k-points) on 16 vCPUs (AMD EPYC), summing to 76 min.", "PBEsol+U single point, 4 runs (18 atoms, spin-polarised): from 9 s (12 k-points, light settings) to 19 s (24 k-points) on 4 vCPUs (AMD EPYC), summing to 60 s.", "PBEsol+U search for the lowest filling of the orbitals, 2 runs (18 atoms, 8 k-points, spin-polarised, light settings): 25 s to 2.5 min each on 4 vCPUs (AMD EPYC).", "PBEsol+U relaxation, 2 runs (18 atoms, spin-polarised): 28 s (72 k-points, 2 steps) and 29 s (24 k-points, 13 steps) on 16 vCPUs (AMD EPYC).", "PBEsol+U single point with band energies, 2 runs (18 atoms, 72 k-points, spin-polarised): 18 s (bands at 41 k-points) and 23 s (bands at 63 k-points) on 16 vCPUs (AMD EPYC).", "PBEsol+U DFPT permittivity and Born charges with their ground state (18 atoms, 36 k-points, further k-points of its own for the field's response, spin-polarised): 1.8 min on 16 vCPUs (AMD EPYC).", "phonopy, phonon spectrum and thermal properties from given force constants (9 atoms): 3 s on 4 vCPUs (Intel Xeon).", "phonopy, phonon density of states from given force constants (9 atoms): 2 s on 4 vCPUs (Intel Xeon).", "phonopy, phonon dispersion from given force constants (9 atoms): 2 s on 4 vCPUs (Intel Xeon).", "Together these used 21 vCPU-hours."]}}